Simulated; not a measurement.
{"formula": "C7H13Cl2N3O2", "space_group": "P2_1", "property": "electric field gradients and quadrupole couplings", "method": {"name": "r²SCAN+rVV10", "program": "dft", "known_error": "In our tests on 74 crystals, 83 quadrupole couplings of various elements lay typically 10% from the measured ones, and within 25% four times in five, though small ones can be far off."}, "notes": ["The gradients are for atoms at rest. Vzz is the tensor's principal value of largest size. A coupling is the size of eQVzz/h, for the isotope's tabulated quadrupole moment Q (Stone, IAEA, INDC(NDS)-0833, 2021). A site's number counts its element's sites in the structure's order.", "Our tests had no ²H, and no ¹⁴N in a molecule. Where water or a CH₃, NH₃ or NH₄ group turns, a measured coupling is an average, and can be far smaller.", "The remaining notes are on the crystal's structure and ground state.", "In a crystal of molecules, the gap in r²SCAN+rVV10 was typically 35 to 45% narrower than by G₀W₀ in our tests."], "caution": "Some of these results are doubtful; see the notes after them.", "values": {"sites": {"C1": {"Vzz_1e21_V_per_m2": -1.51, "asymmetry": 0.96}, "C2": {"Vzz_1e21_V_per_m2": 3.18, "asymmetry": 0.43}, "C3": {"Vzz_1e21_V_per_m2": -2.35, "asymmetry": 0.46}, "C4": {"Vzz_1e21_V_per_m2": 3.31, "asymmetry": 0.98}, "C5": {"Vzz_1e21_V_per_m2": -2.21, "asymmetry": 0.13}, "C6": {"Vzz_1e21_V_per_m2": -2.72, "asymmetry": 0.39}, "C7": {"Vzz_1e21_V_per_m2": 5.37, "asymmetry": 0.07}, "H1": {"Vzz_1e21_V_per_m2": 2.34, "asymmetry": 0.04, "isotope": "2H", "quadrupole_coupling_size_MHz": 0.162, "highest_NQR_line_MHz": 0.123}, "H2": {"Vzz_1e21_V_per_m2": 2.71, "asymmetry": 0.05, "isotope": "2H", "quadrupole_coupling_size_MHz": 0.188, "highest_NQR_line_MHz": 0.143}, "H3": {"Vzz_1e21_V_per_m2": 2.38, "asymmetry": 0.05, "isotope": "2H", "quadrupole_coupling_size_MHz": 0.165, "highest_NQR_line_MHz": 0.126}, "H4": {"Vzz_1e21_V_per_m2": 2.7, "asymmetry": 0.05, "isotope": "2H", "quadrupole_coupling_size_MHz": 0.186, "highest_NQR_line_MHz": 0.142}, "H5": {"Vzz_1e21_V_per_m2": 2.62, "asymmetry": 0.03, "isotope": "2H", "quadrupole_coupling_size_MHz": 0.181, "highest_NQR_line_MHz": 0.137}, "H6": {"Vzz_1e21_V_per_m2": 2.9, "asymmetry": 0.13, "isotope": "2H", "quadrupole_coupling_size_MHz": 0.2, "highest_NQR_line_MHz": 0.157}, "H7": {"Vzz_1e21_V_per_m2": 2.63, "asymmetry": 0.06, "isotope": "2H", "quadrupole_coupling_size_MHz": 0.182, "highest_NQR_line_MHz": 0.139}, "H8": {"Vzz_1e21_V_per_m2": 2.66, "asymmetry": 0.1, "isotope": "2H", "quadrupole_coupling_size_MHz": 0.184, "highest_NQR_line_MHz": 0.142}, "H9": {"Vzz_1e21_V_per_m2": 2.77, "asymmetry": 0.09, "isotope": "2H", "quadrupole_coupling_size_MHz": 0.191, "highest_NQR_line_MHz": 0.148}, "H10": {"Vzz_1e21_V_per_m2": 2.89, "asymmetry": 0.08, "isotope": "2H", "quadrupole_coupling_size_MHz": 0.2, "highest_NQR_line_MHz": 0.154}, "H11": {"Vzz_1e21_V_per_m2": 2.73, "asymmetry": 0.08, "isotope": "2H", "quadrupole_coupling_size_MHz": 0.188, "highest_NQR_line_MHz": 0.145}, "H12": {"Vzz_1e21_V_per_m2": 2.76, "asymmetry": 0.09, "isotope": "2H", "quadrupole_coupling_size_MHz": 0.191, "highest_NQR_line_MHz": 0.147}, "H13": {"Vzz_1e21_V_per_m2": 2.84, "asymmetry": 0.13, "isotope": "2H", "quadrupole_coupling_size_MHz": 0.196, "highest_NQR_line_MHz": 0.153}, "O1": {"Vzz_1e21_V_per_m2": 15.1, "asymmetry": 0.4, "isotope": "17O", "quadrupole_coupling_size_MHz": 9.33, "highest_NQR_line_MHz": 2.72}, "O2": {"Vzz_1e21_V_per_m2": -14.9, "asymmetry": 0.05, "isotope": "17O", "quadrupole_coupling_size_MHz": 9.25, "highest_NQR_line_MHz": 2.77}, "N1": {"Vzz_1e21_V_per_m2": 2.83, "asymmetry": 0.19, "isotope": "14N", "quadrupole_coupling_size_MHz": 1.4, "highest_NQR_line_MHz": 1.12}, "N2": {"Vzz_1e21_V_per_m2": -3.71, "asymmetry": 0.58, "isotope": "14N", "quadrupole_coupling_size_MHz": 1.83, "highest_NQR_line_MHz": 1.64}, "N3": {"Vzz_1e21_V_per_m2": -3.13, "asymmetry": 0.82, "isotope": "14N", "quadrupole_coupling_size_MHz": 1.55, "highest_NQR_line_MHz": 1.47}, "Cl1": {"Vzz_1e21_V_per_m2": -3.56, "asymmetry": 0.96, "Vzz_axis": "at 88° to the line to its nearest atom, an H", "isotope": "35Cl", "quadrupole_coupling_size_MHz": 7.02, "highest_NQR_line_MHz": 4.02}, "Cl2": {"Vzz_1e21_V_per_m2": -2.95, "asymmetry": 0.27, "Vzz_axis": "at 87° to the line to its nearest atom, an H", "isotope": "35Cl", "quadrupole_coupling_size_MHz": 5.83, "highest_NQR_line_MHz": 2.95}}}, "structure": {"cell": {"a": 8.214, "b": 6.837, "c": 9.307, "beta": 94.08}, "sites": [["C", "2a", 0.0421, 0, 0.2578], ["C", "2a", 0.0532, 0.309, 0.769], ["C", "2a", 0.1919, 0.9693, 0.3535], ["C", "2a", 0.2153, 0.3455, 0.8522], ["C", "2a", 0.3408, 0.9203, 0.5582], ["C", "2a", 0.3516, 0.9594, 0.3234], ["C", "2a", 0.3542, 0.3771, 0.0791], ["H", "2a", 0.03, 0.0494, 0.8804], ["H", "2a", 0.038, 0.6053, 0.6946], ["H", "2a", 0.104, 0.7265, 0.0708], ["H", "2a", 0.0763, 0.0606, 0.1557], ["H", "2a", 0.0813, 0.2464, 0.6659], ["H", "2a", 0.0832, 0.9369, 0.552], ["H", "2a", 0.1302, 0.6045, 0.2323], ["H", "2a", 0.3241, 0.3616, 0.1905], ["H", "2a", 0.3728, 0.8978, 0.6715], ["H", "2a", 0.4081, 0.9693, 0.2229], ["H", "2a", 0.4032, 0.5219, 0.0588], ["H", "2a", 0.4411, 0.2665, 0.0499], ["H", "2a", 0.4337, 0.4233, 0.5328], ["O", "2a", 0.2013, 0.3511, 0.9938], ["O", "2a", 0.3407, 0.3695, 0.7945], ["N", "2a", 0.046, 0.6648, 0.1564], ["N", "2a", 0.1893, 0.9432, 0.5], ["N", "2a", 0.441, 0.93, 0.4522], ["Cl", "2a", 0.1843, 0.4511, 0.431], ["Cl", "2a", 0.2253, 0.8621, 0.9082]], "relaxed_in": "r²SCAN+rVV10", "starting_structure": "a measured one from the Crystallography Open Database"}, "ground_state": {"method": "r²SCAN+rVV10", "program": "dft", "energy_above_hull_meV_per_atom": 182, "magnetic_order": "none"}, "notes_on_the_results": {"notes": ["By Löwdin's projections, Cl1's p orbital along the axis of Vzz holds 1.96 electrons, and the two across it 1.88 each on average; Cl2's p orbital along the axis of Vzz holds 1.96 electrons, and the two across it 1.87 each on average. These counts move charge from anions to cations, so they compare only between sites with like neighbours, and to about 0.03 electron. In our tests an imbalance of under 0.2 electron followed the gradient poorly.", "Where the asymmetry is near 1, Vzz's sign and axis say little.", "The remaining notes are on the crystal's structure and ground state.", "Its volume ends 6% smaller than in the measured structure from which it began. The calculation leaves out thermal and zero-point expansion."]}, "run_times": {"this_property": ["r²SCAN+rVV10 single point with electric field gradients (54 atoms, 72 k-points): 28 s on 16 vCPUs (AMD EPYC).", "r²SCAN+rVV10 single point (54 atoms, 72 k-points): 42 s on 16 vCPUs (AMD EPYC).", "Together these used 19 vCPU-minutes."]}}